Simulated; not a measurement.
{"formula": "Cr2FePt9", "space_group": "P4/mmm", "property": "magnetic ground state among collinear orders", "method": {"name": "r²SCAN", "program": "dft", "known_error": "On metals of V to Ni other than oxides and halides in our tests, it told rightly whether a magnet has a net moment or is an antiferromagnet in 82 of 96, made strong magnets' net moments 14% too large on average, and gave moments to 13 of 22 that have no magnetic order. Its competing phases and elements may have used any of our builds. Put on one zero, their energies agreed within 0.13 meV per atom in nine of ten, but about one magnetic run in fifty ended in another state."}, "notes": ["The moments are spins alone, and a site's is that within a sphere whose radius is about 0.4 of its atom's shortest bond.", "A label such as Pt1 counts that element's sites, in the structure's order.", "The values with spin–orbit coupling rest on a further run, with no atom moved and the spins started along c. All the others leave it out.", "The polarisation is averaged over about 0.1 eV.", "Moments that are too large can reverse the polarisation's sign, as they do in iron.", "In our tests r²SCAN made most magnetic metals' net moments too large, a few by over half. A weak moment can be several times too large, and even a large one may not be real."], "caution": "Some of these results are doubtful; see the notes after them.", "values": {"magnetic_order": "ferromagnetic", "kind_of_order_is_decided_in_this_method": true, "net_moment_μB_per_formula_unit": 11.27, "magnetisation_T": 0.74, "site_moments_μB": {"Cr": 3.13, "Fe": 3.6, "Pt1": 0.29, "Pt3": 0.09, "Pt4": 0.22}, "spin_polarisation_at_fermi_level_percent": 42, "with_spin_orbit": {"sizes_of_spin_moments_μB": {"Cr": 3.13, "Fe": 3.58, "Pt": {"from": 0.03, "to": 0.27}}, "net_spin_moment_μB_per_formula_unit": 11.19}, "without_it_on_the_same_k_points": {"sizes_of_spin_moments_μB": {"Cr": 3.13, "Fe": 3.6, "Pt": {"from": 0.03, "to": 0.27}}, "net_spin_moment_μB_per_formula_unit": 11.26}, "list_of_orders": [{"order": "parallel spins", "energy_meV_per_magnetic_atom": 0}, {"order": "Cr opposed to Fe (spins opposed in none of the Cr–Cr pairs at 3.84 Å, none at 3.89 Å and all of the Cr–Fe pairs at 3.93 Å)", "energy_meV_per_magnetic_atom": 12.4}, {"order": "spins opposed in all of the Cr–Cr pairs at 3.84 Å, all at 3.89 Å and none of the Cr–Fe pairs at 3.93 Å", "energy_meV_per_magnetic_atom": 14.5}]}, "structure": {"cell": {"a": 3.893, "c": 11.693}, "sites": [["Cr", "2g", 0, 0, 0.3358], ["Fe", "1a", 0, 0, 0], ["Pt", "1c", 0.5, 0.5, 0], ["Pt", "2e", 0, 0.5, 0.5], ["Pt", "2h", 0.5, 0.5, 0.3321], ["Pt", "4i", 0, 0.5, 0.1646]], "relaxed_in": "r²SCAN", "starting_structure": "a calculated one from the Alexandria database"}, "ground_state": {"method": "r²SCAN", "program": "dft", "energy_above_hull_meV_per_atom": 0}, "notes_on_the_results": {"notes": ["By their coarse meshes of k-points, the list's energies can be several meV off.", "This is the lowest state found from 14 collinear starts. The list's distances and energies, per Cr or Fe atom, are from rougher runs with fewer k-points, on the structure relaxed from parallel spins. With the two compared states relaxed and with the full k-points, the best other state (spins opposed in all of the Cr–Cr pairs at 3.84 Å, all at 3.89 Å and none of Cr–Fe at 3.93 Å) lies 8.6 meV per Cr or Fe atom higher. The list leaves out further states, from +28 up."]}}